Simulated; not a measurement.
{"formula": "Er4Co3Ga16", "space_group": "P4/mmm", "property": "orbital make-up of the electronic states", "method": {"name": "r²SCAN, with Löwdin's projections of the states", "program": "our DFT code", "known_error": "In our tests on 61 crystals, our DFT code and VASP agreed within 0.05 eV on a centre and 1 point on a share nine times in ten, but another choice of orbitals often changes a share by 10 to 60% of itself, and typically moves a centre by 0.1 eV, or by 0.3 for an early metal's d and 0.7 for a metal's p."}, "notes": ["Our DFT code projects the states on free atoms' orbitals, made orthogonal by Löwdin's method, and our own script averages over energy, so counts and shares are approximate.", "A shell's centre is the mean energy of the middle 80% of its filled states, over all its element's atoms, and its marks are the means around their 10% and 90% points. Its count includes its share of the bonds, so a formally empty shell has one too.", "Energies are from the Fermi level, and states are counted down to −12 eV, or −17 for Er 5d, Ga 4s and Ga 4p. A shell may have gaps between its marks, so its centre is a mean and needn't be a level. Weight in a distant band can pull a mark far out, and the centre too.", "Densities of states are of both spins, and are converged to about 5%, except beside narrow peaks and in dips. Those at the Fermi level are averaged over about 0.1 eV, so beside a steep edge they take in its tail.", "The rest of the states lies in shells that aren't named, such as most elements' outer s, or in no orbital, as between the atoms. Most metals' empty p shells aren't projected on, so their neighbours' counts and shares take in part of that weight.", "The d shell of Er is wide enough to take in part of the neighbours' states, so its weight in the filled states and at the Fermi level can be too high.", "The remaining notes are on the crystal's structure and ground state.", "Er is calculated as trivalent, with its 4f electrons held in the core, so their moment and levels are left out. Its PAW file is pslibrary's, regenerated with an added f projector that was set by agreement with VASP."], "structure": {"cell": {"a": 5.942, "c": 10.934}, "sites": [["Er", "4i", 0, 0.5, 0.195], ["Co", "1a", 0, 0, 0], ["Co", "2e", 0, 0.5, 0.5], ["Ga", "2g", 0, 0, 0.2189], ["Ga", "2h", 0.5, 0.5, 0.1939], ["Ga", "4j", 0.2808, 0.2808, 0], ["Ga", "8r", 0.2496, 0.2496, 0.3843]], "relaxed_in": "r²SCAN", "starting_structure": "a calculated one from the Materials Project"}, "values": {"filled_shells": {"Er 5d": {"electrons_per_atom": 2.5, "centre_eV": -3.01, "lower_mark_eV": -7.3, "upper_mark_eV": -0.7}, "Co 3d": {"electrons_per_atom": 8.0, "centre_eV": -1.73, "lower_mark_eV": -3.2, "upper_mark_eV": -0.8}, "Ga 4s": {"electrons_per_atom": 1.0, "centre_eV": -6.63, "lower_mark_eV": -10.0, "upper_mark_eV": -2.9}, "Ga 4p": {"electrons_per_atom": 2.1, "centre_eV": -3.64, "lower_mark_eV": -8.4, "upper_mark_eV": -0.9}}, "states_at_the_fermi_level_per_eV_per_atom": 0.16, "mean_states_per_eV_per_atom_in_ranges_from_the_fermi_level": {"−1.5 to 0 eV": 0.59, "−0.3 to 0 eV": 0.22, "0 to 0.3 eV": 0.18, "0 to 1.5 eV": 0.33}, "shares_at_the_fermi_level_percent": {"Ga 4p": 45, "Co 3d": 25, "Er 5d": 19, "Ga 4s": 8, "the rest": 3}, "states_at_the_fermi_level_per_eV_per_atom_of_its_element": {"Er 5d": 0.18, "Co 3d": 0.32, "Ga 4s": 0.019, "Ga 4p": 0.11}}, "ground_state": {"method": "r²SCAN", "program": "our DFT code", "energy_above_hull_meV_per_atom": 0, "magnetic_order_without_4f_moments": "none"}, "notes_on_the_results": {"notes": ["Within 1.5 eV of the Fermi level the density of states, per eV and atom and averaged over about 0.1 eV, is highest (1.02) at −1.20 eV. It stays above half of that from −2.93 to −0.68 eV, which reaches beyond those 1.5 eV. Within 1.5 eV of the Fermi level it is lowest (0.16) at +0.05 eV."]}, "run_times": {"this_property": ["Our DFT code, r²SCAN single point with density of states (23 atoms, 144 k-points, 726-point k-mesh for the density of states): 63 s on 16 vCPUs (AMD EPYC)."]}}